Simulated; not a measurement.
{"formula": "NiRh3Zn4", "space_group": "P4/mmm", "property": "plasma frequency and Fermi velocity", "method": {"name": "r²SCAN", "program": "The DFT code and BoltzTraP2 26.3.1", "known_error": "In our tests on 28 metals, its plasma frequencies missed the measured ones by 13% in the median and were mostly too high, most of all in the magnets Fe and FeSn, at 1.7 and 2.6 times the measured."}, "notes": ["BoltzTraP2 interpolated the bands from 198 irreducible k-points. The sums over the Fermi surface are at 300 K, without spin–orbit coupling. The plasma frequency is Drude's, unscreened. All electrons are taken to have one mean free path λ, which isn't calculated. Correlations that make electrons heavier are left out."], "values": {"plasma_frequency_eV": 5.69, "rms_fermi_velocity_1e5_m_per_s": 6.16, "resistivity_times_mean_free_path_1e-16_ohm_m2": 9.9, "lowest_plasma_frequency_eV": 4.6, "highest_plasma_frequency_eV": 6.17, "resistivity_times_mean_free_path_along_best_axis_1e-16_ohm_m2": 8.29, "resistivity_times_mean_free_path_along_worst_axis_1e-16_ohm_m2": 16.2}, "structure": {"cell": {"a": 2.969, "c": 11.689}, "sites": [["Ni", "1a", 0, 0, 0], ["Rh", "1b", 0, 0, 0.5], ["Rh", "2g", 0, 0, 0.2418], ["Zn", "2h", 0.5, 0.5, 0.1163], ["Zn", "2h", 0.5, 0.5, 0.3715]], "relaxed_in": "r²SCAN", "starting_structure": "a calculated one from the Alexandria database"}, "ground_state": {"method": "r²SCAN", "program": "dft", "energy_above_hull_meV_per_atom": 5, "magnetic_order": "none"}, "notes_on_the_results": {"notes": ["The plasma frequency is 6.17 eV in the ab plane and 4.60 along c, with a root mean square of 5.69. On their own k-mesh, these sums have 0.42 states per eV and atom at the Fermi level.", "The resistivity times λ is 8.29 × 10⁻¹⁶ Ω m² in the ab plane and 16.2 along c, with a harmonic mean of 9.90."]}, "run_times": {"this_property": ["r²SCAN single point with band energies, 2 runs (8 atoms, 484 k-points): 17 s (bands at 84 k-points) and 34 s (bands at 198 k-points) on 4 vCPUs (AMD EPYC).", "r²SCAN single point with band energies (8 atoms, 484 k-points, bands at 320 k-points): 10 s on 16 vCPUs (AMD EPYC).", "BoltzTraP2, band interpolation and Boltzmann transport, 2 runs (8 atoms): 16 s (11 bands, 198 irreducible k-points) and 19 s (10 bands, 84 irreducible k-points) on 4 vCPUs (AMD EPYC).", "Together these used 8.4 vCPU-minutes."]}}